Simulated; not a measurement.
{"formula": "SrZn2O3", "space_group": "Immm", "property": "dielectric response", "method": {"name": "r²SCAN perturbation theory, at 0 K", "program": "dft", "known_error": "In our tests against measurements, in r²SCAN, electronic permittivities of main-group and closed-shell compounds were typically 4% too high (65 crystals), and static ones from 20 to 40 were 16% off (20, mostly measured at room temperature)."}, "notes": ["The indices and the reflectance, at normal incidence, hold well below the gap and above the vibrations, and the polarisability is by Clausius and Mossotti's relation. A single permittivity is a mean over directions, and the single index and the reflectance follow from the mean electronic permittivity. The principal indices are listed lowest first, and the birefringence is their spread.", "Tensors have x along a and y in the plane of a and b, and a Born tensor is that of the atom at its site's listed position, with a row for each direction of the field. An element's sites are numbered in the structure's order.", "The listed frequencies are harmonic, at Γ and transverse, with each degenerate set given once. Stability away from Γ wasn't calculated.", "The remaining notes are on the crystal's structure and ground state.", "The gap of an oxide of Zn, Cd, In or tetravalent Sn in r²SCAN is often half the real one."], "values": {"static_permittivity": 21.4, "electronic_permittivity": 4.14, "ionic_permittivity": 17.3, "refractive_index": 2.04, "principal_refractive_indices": [2.01, 2.046, 2.051], "birefringence": 0.041, "reflectance_below_the_gap": 0.116, "electronic_polarisability_Å3_per_formula_unit": 9.02, "static_permittivity_tensor": [[20.3, 0, 0], [0, 30.9, 0], [0, 0, 13.1]], "electronic_permittivity_tensor": [[4.04, 0, 0], [0, 4.19, 0], [0, 0, 4.21]], "born_charges_e": [{"site": "Sr", "mean": 2.6, "tensor": [[2.67, 0, 0], [0, 2.46, 0], [0, 0, 2.66]]}, {"site": "Zn", "mean": 2.15, "tensor": [[1.95, 0, 0], [0, 2.37, 0], [0, 0, 2.12]]}, {"site": "O1", "mean": -2.24, "tensor": [[-1.78, 0, 0], [0, -2.19, 0], [0, 0, -2.75]]}, {"site": "O2", "mean": -2.33, "tensor": [[-2.4, 0, 0], [0, -2.51, 0], [0, 0, -2.07]]}], "infrared_active_frequencies_cm-1": [96, 124, 124, 171, 188, 316, 325, 348, 586], "permittivity_that_each_adds": [0.02, 2.41, 3.48, 1.32, 6.08, 1.93, 0.41, 1.5, 0.15], "other_optical_frequencies_cm-1": [156, 184, 252, 383, 420, 473], "highest_polar_longitudinal_frequency_cm-1": 647}, "structure": {"cell": {"a": 3.322, "b": 4.261, "c": 10.433}, "sites": [["Sr", "2a", 0, 0, 0], ["Zn", "4i", 0, 0, 0.3119], ["O", "2c", 0.5, 0.5, 0], ["O", "4j", 0.5, 0, 0.1986]], "relaxed_in": "r²SCAN", "starting_structure": "a calculated one from the Open Quantum Materials Database"}, "ground_state": {"method": "r²SCAN", "program": "dft", "energy_above_hull_meV_per_atom": 33, "magnetic_order": "none"}, "notes_on_the_results": {"notes": ["Of the 17.3 that the ions add to the mean permittivity, 6.08 comes from the vibration at 188 cm⁻¹ (kinetic energy 71% O and 28% Zn), 3.48 from that at 124 cm⁻¹ (77% O and 22% Sr) and 2.41 from that at 124 cm⁻¹ (67% Sr, 20% Zn and 14% O). The polar vibrations' mean frequency, weighted by what each adds and taken over inverse squares, is 165 cm⁻¹.", "The lowest optical vibration's kinetic energy is 45% Sr, 32% Zn and 23% O, and the highest one's 97% O.", "The structure's symmetry forbids piezoelectricity.", "The remaining notes are on the crystal's structure and ground state.", "The crystal's relaxation began in space group Pmmn with 12 atoms in the primitive cell, and ended within 0.03 Å of the higher symmetry of space group Immm."]}, "run_times": {"this_property": ["r²SCAN DFPT Γ-point phonons, permittivity and Born charges with their ground state (6 atoms, 200 k-points, further k-points of its own for the field's response): 25 s on 16 vCPUs (Intel Xeon)."]}}